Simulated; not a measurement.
{"formula": "Cs2NaNdF6", "space_group": "Fm-3m", "property": "relaxed structure and formation energy", "method": {"name": "r²SCAN", "program": "our DFT code", "known_error": "On compounds of trivalent lanthanides with 4f in the core in our tests, it missed measured volumes by 1.5% and five formation enthalpies by 0.1 eV per atom on average. Its competing phases and elements may have used any of our builds. Put on one zero, their energies agreed within 0.13 meV per atom in nine of ten, but about one magnetic run in fifty ended in another state."}, "notes": ["A learned potential took the relaxation's first steps, and DFT finished it. No distortion of lower symmetry was looked for, except any that an order of spins or orbitals brings, so the crystal may be unstable against one.", "The hull is built from a list of measured and predicted phases of these elements, in the same method. Most of those were relaxed by a learned potential and then loosely by DFT, which in a few left the potential's cell as it was.", "The formation energy is relative to bcc Cs, bcc Na, double hcp Nd and F₂ molecules.", "Our list of phases has no other structure of this formula, so none was compared.", "The relaxed crystal is itself among the listed phases, one from the Materials Project.", "Nd is calculated as trivalent, with its 4f electrons held in the core, so their moment and levels are left out. Its PAW file is pslibrary's, regenerated with an added f projector that was set by agreement with VASP.", "Holding 4f in the core leaves false steps in formation energy from one lanthanide to the next. The energy above the hull mostly cancels these steps. A frozen 4f shell overstates the lanthanides' contraction. In our r²SCAN tests against measured cells, insulators' volumes were typically 2% too large with Pr or Nd and 1 to 2% too small with Dy to Tm, against 0.5% too large with Y, La or Lu.", "The gap in r²SCAN is usually too narrow, but the 4f levels that are left out, above all Pr's and Tb's, can really lie inside a wide gap, and make the real one narrower still."], "values": {"formation_energy_eV_per_atom": -3.523, "energy_above_hull_meV_per_atom": 15, "band_gap_eV": 7.78, "gap_is_direct": false, "least_direct_gap_eV": 7.8, "density_g_per_cm3": 4.69, "volume_Å3_per_atom": 19.36, "magnetic_order_without_4f_moments": "none", "dimensions_of_bonding": 3, "is_polar": false, "nearest_neighbours_Å": {"Nd–F": 2.28, "Na–F": 2.31, "Cs–F": 3.25}, "neighbours": {"Cs": "12 F at 3.25 Å [CsF₁₂ cuboctahedron]", "Na": "6 F at 2.31 Å [NaF₆ octahedron]", "Nd": "6 F at 2.28 Å [NdF₆ octahedron]", "F": "1 Nd at 2.28 Å, 1 Na at 2.31 Å and 4 Cs at 3.25 Å"}, "shortest_distances_of_other_pairs_Å": {"Cs–Na": 3.98, "Cs–Nd": 3.98}, "lowest_mixture_of_other_formulas": [{"formula": "Cs2NdF5", "space_group": "Pnma", "share_of_atoms": 0.8, "formation_energy_eV_per_atom": -3.685, "structure_is_from": "Alexandria"}, {"formula": "NaF", "space_group": "Fm-3m", "share_of_atoms": 0.2, "formation_energy_eV_per_atom": -2.951, "structure_is_from": "the Materials Project"}], "energy_above_that_mixture_meV_per_atom": 15}, "structure": {"cell": {"a": 9.183}, "sites": [["Cs", "8c", 0.25, 0.25, 0.25], ["Na", "4a", 0, 0, 0], ["Nd", "4b", 0.5, 0.5, 0.5], ["F", "24e", 0.2519, 0, 0]], "relaxed_in": "r²SCAN", "before_relaxation": {"source": "a calculated one from the Materials Project", "space_group": "Fm-3m", "cell": {"a": 9.158}, "sites": [["Cs", "8c", 0.25, 0.25, 0.25], ["Na", "4a", 0, 0, 0], ["Nd", "4b", 0.5, 0.5, 0.5], ["F", "24e", 0.2515, 0, 0]]}}, "notes_on_the_results": {"notes": ["Through its 6 F, Na shares corners with 6 Nd. Through its 6 F, Nd shares corners with 6 Na. That count leaves out Cs.", "No moments survive from a start with parallel spins.", "The band gap is indirect, from a point near k = (0.95, 0.19, 0.19) to Γ. The least direct gap lies at Γ. Here k is in the reciprocal axes of the conventional cell."]}, "run_times": {"relaxation_and_ground_state": ["The learned potential PET-OMat, first guess at the structure, which DFT may not use (10 atoms): 11 s on 4 vCPUs (AMD EPYC).", "Our DFT code, r²SCAN single point, 2 runs (10 atoms): 7 s (6×6×6 k-mesh) and 14 s (4×4×4 k-mesh, spin-polarised) on 4 vCPUs (Intel Xeon).", "Our DFT code, r²SCAN relaxation (10 atoms, 4×4×4 k-mesh, 5 steps): 11 s on 4 vCPUs (Intel Xeon).", "Our DFT code, r²SCAN single point with band energies, 2 runs (10 atoms, 4×4×4 k-mesh): 9 s (bands at 33 k-points) and 9 s (bands at 16 k-points) on 4 vCPUs (Intel Xeon).", "Together these used 4.1 vCPU-minutes."]}}